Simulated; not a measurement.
{"formula": "MnB4O7", "space_group": "Cmcm", "property": "Bader charges", "method": {"name": "r²SCAN+U (U = 1.7 eV on Mn), with Bader's analysis of the density", "program": "our DFT code", "known_error": "In our tests on over 100 crystals, our DFT code's and VASP's mean charges of an element differed by 0.01 e in the median, and by about 0.3 e at most, in perchlorates, where our DFT code's match a calculation with all the electrons."}, "notes": ["A Bader charge is not an oxidation state: in a salt it's usually smaller, and in an alloy it also counts how the atoms share the space.", "Our own script averages the atoms' charges, and gives any maximum of the density on a bond between two like atoms of a non-metal or metalloid to those atoms.", "The remaining notes are on the crystal's structure and ground state.", "A real form can lie above another if it is made at high pressure or temperature. DFT can also misrank two forms, as r²SCAN puts rutile above anatase, and hcp Co above bcc.", "In our tests on oxides of divalent Mn or Ni, the gap in r²SCAN with a U was mostly too narrow, by up to 1.8 eV.", "r²SCAN+U can choose the wrong magnetic order, or give one to a crystal that really has none."], "values": {"mean_charges_e": {"Mn": 1.59, "B": 2.44, "O": -1.62}, "mean_basin_volumes_Å3": {"Mn": 10.2, "B": 1.2, "O": 11.3}}, "structure": {"cell": {"a": 10.888, "b": 6.65, "c": 5.191}, "sites": [["Mn", "4c", 0, 0.2223, 0.25], ["B", "8e", 0.293, 0, 0], ["B", "8g", 0.1194, 0.7966, 0.25], ["O", "4c", 0, 0.9015, 0.25], ["O", "8g", 0.2156, 0.9737, 0.25], ["O", "16h", 0.1331, 0.3222, 0.5234]], "relaxed_in": "r²SCAN+U (U = 1.7 eV on Mn)", "starting_structure": "a calculated one from the Materials Project"}, "ground_state": {"method": "r²SCAN+U", "program": "our DFT code", "energy_above_hull_meV_per_atom": 31, "magnetic_order": "antiferromagnetic"}, "notes_on_the_results": {"notes": ["The remaining notes are on the crystal's structure and ground state.", "The crystal lies 31 meV per atom above another structure of this formula, one from the Materials Project in space group Pbca."]}, "run_times": {"this_property": ["Our DFT code, r²SCAN+U single point with Bader charges (48 atoms, 96 k-points, spin-polarised): 46 s on 16 vCPUs (AMD EPYC)."]}}